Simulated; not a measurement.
{"formula": "C15H11ClLiN3O4", "space_group": "P-1", "property": "orbital make-up of the electronic states", "method": {"name": "r²SCAN+rVV10, with Löwdin's projections of the states", "program": "our DFT code", "known_error": "In our tests on 61 crystals, our DFT code and VASP agreed within 0.05 eV on a centre and 1 point on a share nine times in ten, but another choice of orbitals often changes a share by 10 to 60% of itself, and typically moves a centre by 0.1 eV, or by 0.3 for an early metal's d and 0.7 for a metal's p."}, "notes": ["Our DFT code projects the states on free atoms' orbitals, made orthogonal by Löwdin's method, and our own script averages over energy, so counts and shares are approximate.", "A shell's centre is the mean energy of the middle 80% of its filled states, over all its element's atoms, and its marks are the means around their 10% and 90% points. Its count includes its share of the bonds, so a formally empty shell has one too.", "Energies are from the valence-band top, and states are counted down to −12 eV. A shell may have gaps between its marks, so its centre is a mean and needn't be a level. Weight in a distant band can pull a mark far out, and the centre too.", "The shares of the highest filled and the lowest empty state are means over any states that are degenerate with them. Those within 0.3 eV can differ, since a flatter band nearby can outweigh that state.", "The rest of the states lies in shells that aren't named, such as most elements' outer s, or in no orbital, as between the atoms. Most metals' empty p shells aren't projected on, so their neighbours' counts and shares take in part of that weight.", "The remaining notes are on the crystal's structure and ground state.", "In a crystal of molecules, the gap in r²SCAN+rVV10 was typically 35 to 45% narrower than by G₀W₀ in our tests."], "caution": "Some of these results are doubtful; see the notes after them.", "values": {"filled_shells": {"C 2p": {"electrons_per_atom": 2.8, "centre_eV": -4.89, "lower_mark_eV": -9.8, "upper_mark_eV": -1.1}, "O 2p": {"electrons_per_atom": 4.7, "centre_eV": -3.63, "lower_mark_eV": -8.3, "upper_mark_eV": -1.2}, "N 2p": {"electrons_per_atom": 3.6, "centre_eV": -3.51, "lower_mark_eV": -9.2, "upper_mark_eV": -0.7}, "H 1s": {"electrons_per_atom": 0.7, "centre_eV": -5.88, "lower_mark_eV": -10.1, "upper_mark_eV": -3.1}, "Cl 3p": {"electrons_per_atom": 1.4, "centre_eV": -8.2, "lower_mark_eV": -8.5, "upper_mark_eV": -6.4}}, "shares_within_0.3_eV_of_the_valence_band_top_percent": {"C 2p": 95, "N 2p": 4, "the rest": 1}, "shares_within_0.3_eV_of_the_conduction_band_bottom_percent": {"C 2p": 70, "N 2p": 25, "the rest": 4}, "shares_of_the_highest_filled_state_percent": {"C 2p": 93, "N 2p": 7}, "shares_of_the_lowest_empty_state_percent": {"C 2p": 68, "N 2p": 27, "the rest": 5}}, "structure": {"cell": {"a": 8.699, "b": 9.076, "c": 10.4, "alpha": 102.85, "beta": 106.19, "gamma": 110.06}, "sites": [["Li", "2i", 0.0397, 0.1562, 0.3808], ["C", "2i", 0.0035, 0.7333, 0.8655], ["C", "2i", 0.0832, 0.6815, 0.9715], ["C", "2i", 0.1299, 0.2017, 0.1292], ["C", "2i", 0.1402, 0.7436, 0.4013], ["C", "2i", 0.1585, 0.6666, 0.7314], ["C", "2i", 0.2029, 0.2054, 0.0259], ["C", "2i", 0.1908, 0.6659, 0.5989], ["C", "2i", 0.2047, 0.6204, 0.9539], ["C", "2i", 0.2419, 0.61, 0.8318], ["C", "2i", 0.2526, 0.685, 0.3584], ["C", "2i", 0.2988, 0.0816, 0.235], ["C", "2i", 0.3011, 0.599, 0.5611], ["C", "2i", 0.3281, 0.1426, 0.0292], ["C", "2i", 0.3327, 0.6093, 0.4392], ["C", "2i", 0.3775, 0.0796, 0.1355], ["O", "2i", 0.1388, 0.0893, 0.6941], ["O", "2i", 0.2578, 0.1773, 0.5308], ["O", "2i", 0.4008, 0.3404, 0.778], ["O", "2i", 0.4081, 0.08, 0.6941], ["N", "2i", 0.0442, 0.7279, 0.7505], ["N", "2i", 0.1087, 0.7347, 0.5183], ["N", "2i", 0.1775, 0.1402, 0.2325], ["H", "2i", 0.0531, 0.6908, 0.0663], ["H", "2i", 0.0726, 0.8016, 0.3402], ["H", "2i", 0.1637, 0.2549, 0.9433], ["H", "2i", 0.2721, 0.5817, 0.0351], ["H", "2i", 0.278, 0.6998, 0.2649], ["H", "2i", 0.3335, 0.5591, 0.8163], ["H", "2i", 0.3362, 0.036, 0.3214], ["H", "2i", 0.3609, 0.5396, 0.6258], ["H", "2i", 0.3862, 0.144, 0.9497], ["H", "2i", 0.4192, 0.5601, 0.408], ["H", "2i", 0.4754, 0.0304, 0.1435], ["Cl", "2i", 0.3026, 0.1715, 0.6747]], "relaxed_in": "r²SCAN+rVV10", "starting_structure": "a measured one from the Crystallography Open Database"}, "ground_state": {"method": "r²SCAN+rVV10", "program": "our DFT code", "energy_above_hull_meV_per_atom": 471, "magnetic_order": "none"}, "notes_on_the_results": {"notes": ["What a shell has below the lowest energy that is counted, as in the 2s bands of N, O and F, is left out, so its count can be short. That limit may run through a band here, so the marks and centres of H 1s may depend on it.", "The remaining notes are on the crystal's structure and ground state.", "The crystal's relaxation moved far from the starting structure.", "Its volume ends 6% smaller and its cell's b ends 6% shorter than in the measured structure from which it began. The calculation leaves out thermal and zero-point expansion."]}, "run_times": {"this_property": ["Our DFT code, r²SCAN+rVV10 single point with density of states (70 atoms, 48 k-points, 336-point k-mesh for the density of states): 5.7 min on 16 vCPUs (Intel Xeon)."]}}